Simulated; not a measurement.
{"formula": "Li3BN2", "space_group": "P2_1/c", "property": "point defect", "of": {"defect": "Si on N's site", "site": ["N", "4e", 0.4938, 0.2032, 0.1338]}, "method": {"name": "HSE06 supercell at one k-point, with the atoms held where r²SCAN left them after a search in PBEsol, and corrected for its size", "program": "VASP 6.6.1, with our DFT code for the band gap and the permittivities, and pydefect 0.10.1 for the correction", "known_error": "Only two deep acceptors' levels were checked, which were 0.06 and 0.13 eV deeper than measured; it binds localised holes less deeply than our study in r²SCAN, by up to 2 eV in the widest gaps."}, "notes": ["VASP then ran HSE06 on six of the defect's structures and on the perfect cell, with the atoms held. Those are the states that were stable in r²SCAN or might become so, and the hybrid hasn't tested any other charge. The valence-band top is the perfect cell's highest level, moved by r²SCAN's step from its k-point to the true top, and the gap of 4.7 eV is HSE06's by our DFT code.", "The remaining notes are on the crystal's structure and ground state.", "The gap in r²SCAN is typically 20 to 30% too narrow, by our tests."], "caution": "Some of these results are doubtful; see the notes after them.", "values": {"host_band_gap_eV": 4.7, "stable_charges": [3, 1, 0, -1], "further_charges_may_be_stable": true, "transition_levels": [{"charges": "+3/+1", "above_valence_band_eV": 1.39, "below_conduction_band_eV": 3.31}, {"charges": "+1/0", "above_valence_band_eV": 2.2, "below_conduction_band_eV": 2.5}, {"charges": "0/-1", "above_valence_band_eV": 2.45, "below_conduction_band_eV": 2.25}]}, "structure": {"cell": {"a": 5.105, "b": 7.039, "c": 6.722, "beta": 112.85}, "sites": [["Li", "4e", 0.2428, 0.2078, 0.3136], ["Li", "4e", 0.2487, 0.5126, 0.1247], ["Li", "4e", 0.2503, 0.5167, 0.5012], ["B", "4e", 0.2851, 0.6803, 0.8239], ["N", "4e", 0.0652, 0.5618, 0.7813], ["N", "4e", 0.4938, 0.2032, 0.1338]], "relaxed_in": "r²SCAN", "starting_structure": "a calculated one from the Materials Project"}, "ground_state": {"method": "r²SCAN", "program": "our DFT code", "energy_above_hull_meV_per_atom": 0, "magnetic_order": "none"}, "notes_on_the_results": {"notes": ["Charges from +3 to −1 were calculated, in a supercell of 96 atoms whose images lie 9.7 Å apart. There, at one mean-value k-point, away from Γ, VASP relaxed 18 defect structures with PBEsol, and then, with r²SCAN, the best at each charge that the defect held. A relaxation stops, often at its first step in the second functional, once it is predicted to gain under 4 meV more in the first or 8 meV in the second, and that gain is counted. One that runs out of steps may have up to 50 meV left. The size correction (after Kumagai and Oba) uses a static permittivity of 7.7 to 11.2 by axis. Of two sites it is on the one that is lowest at a charge of −1, by 0.14 eV in PBEsol. Its other charges were started only there, and on another site its levels may differ.", "As the Fermi level rises through the gap, the defect's charge goes from +3 to +1, then 0, then −1. (+3/+1) lies 1.39 eV above the valence-band top and 3.31 eV below the conduction-band bottom. It takes more than one electron at once (negative U), and there the charge +2 lies 0.18 eV higher. (+1/0) lies 2.20 eV above the valence-band top and 2.50 eV below the conduction-band bottom. (0/−1) lies 2.45 eV above the valence-band top and 2.25 eV below the conduction-band bottom.", "Counting from the valence-band top, the study from r²SCAN's energies, in the same gap, has (+3/+1) at 1.36 eV; (+1/0) unsettled at 1.96 eV; (0/−1) at 2.67 eV. That study's energy at a charge of 0 isn't plain r²SCAN's, whose self-interaction tends to spread a carrier. The trapped hole's energy is taken from its orbital, as calculated in the same structure without that carrier.", "At a charge of −1, it has 1 B at 1.82 Å and 6 Li at 2.36 to 2.55 Å, where N had 1 B at 1.33 Å and 6 Li at 1.97 to 2.50 Å. At a charge of 0, with one unpaired electron and 41% of the atoms' spin on one Si, it has 1 B at 1.85 Å and 6 Li at 2.40 to 2.63 Å, where N had 1 B at 1.33 Å and 6 Li at 1.97 to 2.50 Å. At a charge of +1, it has 2 B at 1.90 to 2.33 Å, 1 N at 1.99 Å and 5 Li at 2.44 to 2.62 Å, where N had 1 B at 1.33 Å and 4 Li at 1.97 to 2.50 Å, and lies 0.9 Å off the site, and one Li atom has moved 1.0 Å away from the defect's site. At a charge of +3, it has 2 N at 1.83 Å and 1 B at 2.05 Å, where N had 1 B at 1.33 Å and 1 Li at 1.97 Å (of which 1 Li is now 2.61 Å away), and lies 1.3 Å off the site, and one Li atom has moved 1.6 Å away from the defect's site.", "With self-interaction taken out, the study in r²SCAN traps a hole 2.67 eV from the valence-band top, at a charge of 0. Methods can differ by half an eV or more on such a carrier, even on one structure.", "No charge more positive than +3 was calculated, though it may reach one, so a level may be missing. Only the nearest neighbours are listed, so longer bonds may be left out.", "HSE06 often makes so wide a gap too narrow, by a few tenths of an eV or, in the widest, by over 2 eV, so levels may lie further from one edge or both than is given, and one just inside the true gap may be missed."]}, "run_times": {"this_property": ["Our DFT code, r²SCAN single point (24 atoms, 48 k-points): 10 s on 4 vCPUs (Intel Xeon).", "Our DFT code, HSE06 single point with band energies (24 atoms, 24 k-points, bands at 3 k-points): 40 s on 16 vCPUs (AMD EPYC).", "Our DFT code, r²SCAN single point with band energies (24 atoms, 90 k-points, bands at 4 k-points): 18 s on 4 vCPUs (AMD EPYC).", "Our DFT code, r²SCAN DFPT Γ-point phonons, permittivity and Born charges with their ground state (24 atoms, 48 k-points, further k-points of its own for the field's response): 36 s on 16 vCPUs (AMD EPYC).", "pydefect, finite-size charge corrections, 29 runs: 2 to 4 s each on 4 vCPUs, summing to 70 s.", "Its runs, timed or not, include those on the perfect crystal, and the semilocal search for the defect's structures."]}}